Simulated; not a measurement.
{"material": "amorphous Si₇₉Al₂₁ oxynitride with 78% N", "family": "silicate glasses and oxynitrides", "design": {"base": "Si", "second": "Al", "second_percent": 21, "third": null, "third_percent": 0, "fourth": null, "fourth_percent": 0, "nitrogen": 78}, "nominal_atomic_percent": {"Al": 8.89, "N": 45.0, "O": 12.69, "Si": 33.43}, "method": "One cell of this glass, which learned potentials quenched from the melt and DFT then relaxed. One cell's values scatter about the glass's. Springs kept the hot anions from pairing. So fast a quench leaves more disorder than a real glass has, and the composition may really crystallise or unmix. VASP then calculated the cells in r²SCAN+rVV10 at one k-point, without spin. A cell counts as relaxed if no force is over 0.15 eV/Å. A learned potential proposes how the ions follow a strain or a field, and directions in which it slides are pinned. That can leave one cell's modulus a fifth too high. The moduli are Voigt's averages, an upper bound. Neighbours are counted within 1.32 times the cation's usual distance to its three nearest anions, and their means are over the cations. The mean bond length averages each kind of bond's median. The formation energy is from the elements' crystals and molecules, whose runs had their own cutoff and k-meshes, with no correction. The electrons' responses are plain r²SCAN's. The spectrum is of independent electrons on a finer mesh, with the empty bands raised by HSE06's shift. Tauc's line is fitted where α is 30,000 to 200,000 per cm, and no gap is given where it ends well below the cells' lowest transitions. The index is at 633 nm, from ε∞ in a finite field, with that spectrum's dispersion.", "check_against_measurements": {"summary": "Against measurements on dense films and bulk glasses of oxides and oxynitrides, this method's mean error, and its root-mean-square error in a change, were: density 1% low and 5% (45 cases); Young's modulus 18% low and 21% (29 cases); index 1% high and 3% (34 cases); dielectric constant κ 3% low and 37% (76 cases); Tauc gap 13% low and 23% (31 cases, and 1 with no value). Over amorphous materials of all sorts, they were 1% high and 2% for 50 bond lengths, and 1% high and 13% for 53 coordination numbers. No formation energy or thermal conductivity was compared.", "properties": {"density": {"bar": "met", "least_change_taken_as_resolved": "12%"}, "Young's modulus": {"bar": "missed, with an error in a change of 21% (23% among films), against a bar of 11% and 64% for predicting no change", "least_change_taken_as_resolved": "26%"}, "refractive index": {"bar": "missed, with an error in a change of 4.1% among films, against a bar of 3.5% and 19% for predicting no change", "least_change_taken_as_resolved": "7%"}, "dielectric constant κ": {"bar": "missed, with an error in a change of 37% (45% among films), against a bar of 15% and 90% for predicting no change", "least_change_taken_as_resolved": "45%"}, "Tauc gap": {"bar": "missed, with an error in a change of 23%, against a bar of 9% and 39% for predicting no change", "least_change_taken_as_resolved": "26%"}, "mean bond length": {"bar": "missed, with an error in a change of 2.7% among films, against a bar of 2% and 22% for predicting no change", "least_change_taken_as_resolved": "4%"}, "mean coordination number": {"bar": "missed, with an error in a change of 13% (15% among films), against a bar of 10% and 69% for predicting no change", "least_change_taken_as_resolved": "17%"}}}, "atoms_in_the_cell": {"Al": 9, "N": 45, "O": 12, "Si": 33}, "density_g_per_cm3": 2.999, "youngs_modulus_gpa": 216.072, "mean_coordination": 3.952, "mean_bond_length_angstrom": 1.752, "formation_energy_ev_per_atom": -1.489, "static_dielectric_constant": 8.116, "refractive_index": 1.955, "tauc_gap_ev": 4.675, "bulk_modulus_gpa": 159.862, "shear_modulus_gpa": 84.752, "electronic_dielectric_constant": 3.723, "hse06_gap_between_levels_at_gamma_ev": 4.124, "failures": [], "structure_from_the_learned_potential": {"cubic_cell_side_angstrom": 10.338, "positions_angstrom": {"Al": [[4.704, 5.182, 3.111], [4.562, 2.401, 2.57], [5.956, 7.437, 1.137], [1.429, 8.623, 4.231], [3.274, 6.03, 0.53], [6.012, 1.555, 0.026], [8.95, 5.767, 6.45], [7.373, 6.302, 3.697], [9.049, 8.508, 2.178]], "N": [[4.963, 5.742, 1.288], [5.508, 6.052, 7.026], [9.899, 8.462, 3.899], [8.184, 2.287, 2.277], [2.717, 1.833, 4.524], [3.621, 6.874, 9.164], [4.458, 1.268, 9.412], [1.957, 2.202, 0.246], [8.878, 9.009, 9.234], [2.062, 7.117, 1.321], [3.549, 9.414, 7.986], [7.667, 7.23, 1.893], [1.995, 4.504, 8.088], [10.125, 0.839, 4.517], [8.798, 1.486, 7.283], [0.623, 2.765, 2.892], [7.571, 9.87, 5.509], [8.339, 2.913, 4.812], [6.27, 7.697, 9.612], [1.354, 6.823, 4.244], [2.583, 9.604, 0.09], [5.384, 2.383, 4.215], [6.39, 4.796, 3.679], [3.989, 6.108, 4.431], [4.747, 8.485, 5.811], [1.296, 1.991, 6.725], [1.782, 4.268, 5.132], [1.993, 9.717, 5.564], [5.491, 4.762, 9.093], [8.172, 9.979, 2.85], [6.993, 0.013, 0.485], [7.55, 4.75, 0.817], [3.992, 3.406, 6.616], [4.464, 0.71, 6.411], [4.007, 0.888, 1.738], [9.702, 1.005, 0.73], [6.484, 10.168, 8.136], [2.828, 6.566, 6.545], [9.72, 6.376, 10.158], [9.96, 6.008, 2.238], [0.138, 8.931, 1.024], [8.847, 5.993, 4.724], [1.268, 7.586, 8.653], [1.806, 4.886, 0.311], [6.617, 3.45, 6.477]], "O": [[5.426, 3.043, 1.082], [3.374, 3.798, 2.847], [5.168, 9.982, 3.79], [2.478, 9.288, 2.821], [7.459, 2.497, 9.953], [9.894, 3.582, 0.713], [9.144, 4.219, 7.13], [4.728, 8.485, 1.719], [9.201, 7.052, 7.49], [6.584, 7.707, 4.253], [0.187, 2.904, 8.872], [0.51, 0.259, 8.738]], "Si": [[3.183, 0.943, 0.211], [8.278, 3.016, 6.531], [1.5, 3.65, 9.543], [0.756, 6.085, 0.918], [4.255, 2.085, 5.448], [10.056, 10.011, 10.077], [4.453, 6.81, 5.909], [7.681, 0.23, 7.028], [8.304, 3.232, 0.791], [1.397, 0.969, 5.311], [7.151, 9.219, 9.505], [8.174, 0.696, 1.577], [5.887, 4.526, 0.428], [2.71, 8.502, 9.103], [0.48, 2.278, 1.197], [9.842, 7.5, 8.887], [2.413, 5.863, 5.032], [6.665, 3.439, 4.618], [3.521, 9.576, 6.293], [9.392, 2.275, 3.646], [6.039, 9.058, 4.839], [2.238, 3.529, 6.667], [1.779, 8.742, 1.341], [5.374, 4.286, 7.338], [10.092, 6.646, 3.852], [8.967, 9.883, 4.324], [4.756, 0.311, 8.066], [0.116, 1.621, 7.923], [8.609, 6.044, 1.095], [5.346, 6.524, 8.714], [2.057, 3.233, 3.759], [2.3, 6.225, 8.102], [4.189, 9.738, 2.524]]}}, "structure_relaxed_by_dft": {"cubic_cell_side_angstrom": 10.332, "positions_angstrom": {"Al": [[4.707, 5.17, 3.105], [4.572, 2.393, 2.574], [5.944, 7.44, 1.142], [1.436, 8.607, 4.234], [3.263, 6.036, 0.526], [6.017, 1.566, 0.013], [8.959, 5.751, 6.427], [7.374, 6.282, 3.69], [9.05, 8.503, 2.191]], "N": [[4.951, 5.742, 1.285], [5.501, 6.043, 7.026], [9.9, 8.454, 3.912], [8.184, 2.298, 2.273], [2.722, 1.829, 4.528], [3.613, 6.871, 9.153], [4.457, 1.278, 9.415], [1.955, 2.215, 0.246], [8.86, 9.035, 9.181], [2.055, 7.133, 1.301], [3.551, 9.403, 7.995], [7.652, 7.235, 1.895], [1.985, 4.5, 8.079], [10.128, 0.838, 4.52], [8.804, 1.472, 7.287], [0.628, 2.755, 2.894], [7.577, 9.838, 5.525], [8.338, 2.898, 4.817], [6.262, 7.69, 9.612], [1.366, 6.803, 4.205], [2.58, 9.613, 0.095], [5.386, 2.368, 4.216], [6.394, 4.773, 3.653], [3.995, 6.089, 4.429], [4.742, 8.472, 5.809], [1.301, 1.993, 6.726], [1.781, 4.262, 5.128], [1.984, 9.696, 5.576], [5.469, 4.755, 9.092], [8.177, 9.982, 2.863], [6.988, 0.023, 0.494], [7.541, 4.756, 0.796], [3.992, 3.401, 6.613], [4.449, 0.707, 6.422], [4.0, 0.889, 1.745], [9.689, 1.016, 0.723], [6.466, 10.154, 8.146], [2.825, 6.552, 6.534], [9.697, 6.403, 10.131], [9.945, 6.025, 2.214], [0.12, 8.937, 1.018], [8.855, 5.958, 4.698], [1.262, 7.587, 8.639], [1.799, 4.91, 0.289], [6.617, 3.444, 6.482]], "O": [[5.428, 3.037, 1.085], [3.376, 3.79, 2.844], [5.177, 9.962, 3.793], [2.472, 9.292, 2.825], [7.457, 2.504, 9.934], [9.894, 3.595, 0.722], [9.149, 4.212, 7.123], [4.715, 8.478, 1.722], [9.187, 7.061, 7.448], [6.578, 7.671, 4.27], [0.176, 2.903, 8.877], [0.522, 0.261, 8.734]], "Si": [[3.181, 0.958, 0.216], [8.277, 2.998, 6.539], [1.483, 3.659, 9.537], [0.745, 6.104, 0.896], [4.261, 2.077, 5.455], [10.04, 10.019, 10.063], [4.453, 6.801, 5.9], [7.72, 0.169, 7.072], [8.302, 3.241, 0.783], [1.403, 0.961, 5.316], [7.127, 9.222, 9.51], [8.162, 0.702, 1.593], [5.876, 4.524, 0.426], [2.7, 8.503, 9.103], [0.475, 2.279, 1.197], [9.827, 7.512, 8.847], [2.415, 5.854, 5.018], [6.665, 3.427, 4.614], [3.519, 9.559, 6.301], [9.39, 2.269, 3.649], [6.047, 9.037, 4.849], [2.239, 3.525, 6.661], [1.768, 8.754, 1.337], [5.369, 4.275, 7.339], [10.092, 6.635, 3.837], [8.962, 9.871, 4.342], [4.751, 0.313, 8.071], [0.118, 1.627, 7.92], [8.59, 6.055, 1.077], [5.338, 6.52, 8.708], [2.06, 3.223, 3.762], [2.292, 6.221, 8.091], [4.186, 9.738, 2.53]]}}, "run_times": ["melt and quench on the learned potential PET-MAD-S 1.6 (with VASP's single points, to correct its pressure), 6 runs (97 to 104 atoms): 2,746 to 5,376 s each on 4 vCPUs (AMD EPYC, Intel Xeon).", "r²SCAN+rVV10 relaxation in VASP, 6 runs (97 to 104 atoms): 244 to 735 s each on 16 vCPUs (AMD EPYC).", "r²SCAN response to a field in VASP, 3 runs (99 to 104 atoms): 413 to 783 s each on 16 vCPUs (AMD EPYC, Intel Xeon).", "r²SCAN+rVV10 force constants in VASP, 3 runs (99 to 104 atoms): 445 to 801 s each on 16 vCPUs (AMD EPYC).", "r²SCAN+rVV10 elastic constants in VASP, 6 runs (97 to 104 atoms): 750 to 3,866 s each on 16 vCPUs (AMD EPYC).", "HSE06 levels in VASP, 4 runs (99 to 104 atoms): 73 to 2,013 s each on 16 vCPUs (AMD EPYC, Intel Xeon).", "r²SCAN optical spectrum in VASP, 4 runs (99 to 104 atoms): 345 to 750 s each on 16 vCPUs (AMD EPYC, Intel Xeon).", "r²SCAN response to a field in VASP, with no result: 80 s on 16 vCPUs (AMD EPYC)."]}